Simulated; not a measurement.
{"formula": "Ag2TeO3", "space_group": "P2_1/c", "property": "effective masses", "method": {"name": "r²SCAN without spin–orbit coupling or phonons, as the bare bands' conductivity masses, averaged over each edge's carriers at 300 K", "program": "The DFT code and BoltzTraP2 26.3.1", "known_error": "We have no test on bands as narrow as its holes', whose masses depend strongly on the functional, and whose real carriers often hop as small polarons, while in our tests the electrons' masses of 12 semiconductors were 8% off HSE06's."}, "notes": ["A carrier's mass is the harmonic mean over directions.", "The distance to the next band is the least at one k-point, among the states within 0.1 eV of the edge.", "A density-of-states mass gives the effective density of states at 300 K, and can lie under the conductivity mass where a band isn't parabolic.", "Spin–orbit coupling on its heavy atoms can change the masses markedly.", "Coordinates of k are in the reciprocal axes of the conventional cell.", "The remaining notes are on the crystal's structure and ground state.", "r²SCAN puts Cu's and Ag's filled d levels too high, so such a compound's gap is typically 0.8 to 1.5 eV too narrow, and can close."], "values": {"electron_mass_mₑ": 1.1, "electron_masses_by_direction_mₑ": {"at 2° from [10−1]": 0.77, "along b": 0.84, "at 20° from [101]": 2.8}, "electron_density_of_states_mass_mₑ": 1.2, "effective_density_of_conduction_states_at_300_K_per_cm3": 3.3e+19, "conduction_bottom_at": "Γ", "distance_to_the_next_conduction_band_eV": 0.48, "hole_mass_mₑ": 3.0, "hole_masses_by_direction_mₑ": {"at 6° from a": 2.1, "along b": 3.5, "at 6° from the normal to the ab plane": 4.4}, "hole_density_of_states_mass_mₑ": 2.6, "effective_density_of_valence_states_at_300_K_per_cm3": 1.1e+20, "valence_top_at": "zone-boundary point k = (0.5, 0, 0)", "distance_to_the_next_valence_band_eV": 0.02}, "structure": {"cell": {"a": 4.912, "b": 10.467, "c": 7.149, "beta": 93.43}, "sites": [["Ag", "4e", 0.2635, 0.0737, 0.3861], ["Ag", "4e", 0.2625, 0.7521, 0.8867], ["Te", "4e", 0.2427, 0.0978, 0.8642], ["O", "4e", 0.1409, 0.611, 0.6277], ["O", "4e", 0.2424, 0.531, 0.1799], ["O", "4e", 0.2753, 0.2377, 0.6997]], "relaxed_in": "r²SCAN", "starting_structure": "a measured one from the Crystallography Open Database"}, "ground_state": {"method": "r²SCAN", "program": "dft", "energy_above_hull_meV_per_atom": 32, "magnetic_order": "none"}, "run_times": {"this_property": ["r²SCAN single point with band energies, 5 runs (24 atoms, 36 k-points): from 13 s (bands at 52 k-points) to 62 s (bands at 320 k-points) on 16 vCPUs (AMD EPYC), summing to 3.0 min.", "BoltzTraP2, band interpolation and Boltzmann transport (24 atoms, 8 bands, 557 irreducible k-points): 5 s on 4 vCPUs (AMD EPYC).", "Together these used 48 vCPU-minutes."]}}